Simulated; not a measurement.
{"formula": "Ta2O5", "space_group": "Pmmn", "property": "Seebeck coefficient against doping and temperature", "of": {"carriers": "holes"}, "method": {"name": "Boltzmann equation at a constant relaxation time, on HSE06's bands with spin–orbit coupling, as our own script fitted them to its levels and r²SCAN's", "program": "The DFT code and BoltzTraP2 26.3.1", "known_error": "In our only tests with gaps over 1 eV in r²SCAN, on three oxides and TiCoSb, whose gaps reach 2.2 eV, it fell short of all 14 measured coefficients, typically by a third. Our checks add no k-points between the lines that a note describes, so a value can occasionally be off by several times what they show, above all where many bands cross near an edge, as in a supercell."}, "notes": ["Each mass is that of one parabolic band with as many holes and the same conductivity or Seebeck coefficient.", "The values without an axis are for grains of all orientations side by side.", "While one sign of carrier conducts, the coefficient depends on how the relaxation time changes with energy, and not on its length. The second set of values has scattering in proportion to the density of states, which in doped crystals missed measurements by more, nearly always falling short, and sometimes had the wrong sign.", "Doping only moves the Fermi level in the static crystal's bands, which is crude at 10²¹ per cm³. Phonon drag and polarons are left out, and whether the crystal can be so doped or so heated isn't calculated.", "The remaining notes are on the crystal's structure and ground state.", "The gap in r²SCAN is typically 20 to 30% too narrow, by our tests."], "caution": "Some of these results are doubtful; see the notes after them.", "structure": {"origin_choice": 2, "cell": {"a": 3.837, "b": 13.004, "c": 3.876}, "sites": [["Ta", "4e", 0.25, 0.1041, 0.0299], ["O", "2a", 0.25, 0.25, 0.0062], ["O", "4e", 0.25, 0.1008, 0.5095], ["O", "4e", 0.25, 0.5649, 0.9973]], "relaxed_in": "r²SCAN", "starting_structure": "a calculated one from the Materials Project"}, "values": {"net_doping_per_cm3": [1e+18, 1e+19, 1e+20, 1e+21], "seebeck_coefficient_microvolt_per_K": {"300 K": [661, 463, 266, 97], "600 K": [745, 547, 350, 165], "900 K": [797, 598, 401, 210]}, "seebeck_coefficient_with_scattering_by_density_of_states_microvolt_per_K": {"300 K": [644, 445, 246, 55], "600 K": [702, 504, 306, 116], "900 K": [748, 550, 352, 162]}, "seebeck_coefficient_by_axis_microvolt_per_K": {"a": {"300 K": [658, 459, 262, 95], "600 K": [738, 540, 343, 157], "900 K": [787, 588, 391, 199]}, "b": {"300 K": [null, null, null, null], "600 K": [null, null, null, null], "900 K": [null, null, null, null]}, "c": {"300 K": [662, 464, 267, 97], "600 K": [748, 550, 353, 169], "900 K": [802, 604, 406, 216]}}, "conductivity_over_relaxation_time_1e18_per_ohm_m_s": {"300 K": [0.012, 0.12, 1.2, 12], "600 K": [0.012, 0.12, 1.2, 11], "900 K": [0.011, 0.11, 1.1, 10]}, "conductivity_over_relaxation_time_by_axis_1e18_per_ohm_m_s": {"a": {"300 K": [0.012, 0.12, 1.2, 11], "600 K": [0.011, 0.11, 1.1, 10], "900 K": [0.0099, 0.098, 0.98, 9.3]}, "b": {"300 K": [null, null, null, null], "600 K": [null, null, null, null], "900 K": [null, null, null, null]}, "c": {"300 K": [0.023, 0.23, 2.3, 23], "600 K": [0.022, 0.22, 2.2, 22], "900 K": [0.021, 0.21, 2.1, 21]}}, "fermi_level_below_the_valence_band_top_eV": {"300 K": [-0.14, -0.08, -0.02, 0.08], "600 K": [-0.33, -0.21, -0.09, 0.06], "900 K": [-0.54, -0.36, -0.18, 0.02]}, "conductivity_mass_in_electron_masses": {"300 K": [2.3, 2.3, 2.3, 2.4], "600 K": [2.4, 2.4, 2.4, 2.5], "900 K": [2.6, 2.6, 2.6, 2.7]}, "seebeck_mass_in_electron_masses": {"300 K": [3.7, 3.7, 3.6, 3.5], "600 K": [3.5, 3.5, 3.5, 3.5], "900 K": [3.5, 3.5, 3.5, 3.5]}, "highest_power_factor_over_relaxation_time_1e10_W_per_m_K2_s": {"300 K": 11, "600 K": 30, "900 K": 45}, "doping_at_that_power_factor_per_cm3": {"300 K": 4e+20, "600 K": 1e+21, "900 K": 1e+21}, "seebeck_coefficient_at_that_power_factor_microvolt_per_K": {"300 K": 148, "600 K": 165, "900 K": 210}, "gap_of_these_bands_eV": 3.85}, "ground_state": {"method": "r²SCAN", "program": "dft", "energy_above_hull_meV_per_atom": 14, "magnetic_order": "none"}, "notes_on_the_results": {"notes": ["The bands are r²SCAN's, corrected by a fit to HSE06's own levels at 42 k-points. Near the edges the fit misses a point that is left out of it by about 2 meV, on average.", "The bands have a gap of 3.85 eV, against a gap of 2.85 eV in r²SCAN with spin–orbit coupling.", "The sums count the calculated bands' states within 1.2 eV of the band edges, with BoltzTraP2's limit on the Fermi function's argument (fd._FD_XMAX) set to 60. For the second set, our script finds the mean squared velocity at each energy in bins of 0.005 meV, on up to eight randomly shifted k-meshes.", "BoltzTraP2 interpolated the bands from 927 k-points that symmetry leaves distinct, and misses further points near the edges by about 1 meV. The crystal's lattice planes lie up to 13.0 Å apart, so each k-point near a band edge was put on a line of 16 across the zone, at right angles to those planes. As a check, the sums were repeated with lines of half as many, and with a Fourier series that is smoother from one line to the next, each time with other random shifts. That changes the given tables of Seebeck coefficients and conductivities by 1% or less, with a coefficient's size taken as at least 86 μV/K and at most 500. Any that it changes by over 5%, or doesn't give, is null, as is an axis's coefficient wherever its conductivity is. So is any mass or power factor that rests on one, or itself changes by over 10%, or whose best doping isn't settled.", "The highest power factor is sought among the dopings of 10¹⁷ to 10²¹ per cm³ that give the coefficient the carriers' own sign, and leave the Fermi level within 0.5 eV of the gap. At 600 and 900 K it is still rising at one of those limits.", "The remaining notes are on the crystal's structure and ground state.", "The crystal lies 14 meV per atom above another structure of this formula, one built by analogy with a form of Nb₂O₅, in space group C2/c."]}, "run_times": {"this_property": ["r²SCAN+SOC single point with band energies, 11 runs (14 atoms, 50 k-points): from 14 s (bands at 48 k-points) to 3.0 min (bands at 113 k-points) on 16 vCPUs, summing to 8.8 min.", "Gaussian-process model of a hybrid's correction to the bands, 3 runs: 1 to 2 s each on 4 vCPUs (AMD EPYC), summing to 5 s.", "HSE06+SOC single point with band energies, 2 runs (14 atoms, 18 k-points, light settings): 2.6 min (bands at 15 k-points) and 3.3 min (bands at 19 k-points) on 16 vCPUs (AMD EPYC).", "BoltzTraP2, band interpolation and Boltzmann transport, 3 runs (14 atoms, 16 bands): from 37 s (497 irreducible k-points) to 67 s (927 irreducible k-points) on 4 vCPUs (Intel Xeon), summing to 2.7 min.", "Together these used 4.1 vCPU-hours."]}}